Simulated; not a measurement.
{"formula": "Ge0.104Sn0.896Se", "space_group": "Pnma", "property": "random alloy", "of": {"alloy": "Ge1-xSnxSe", "x": 0.896}, "method": {"name": "r²SCAN+rVV10 on a special quasirandom cell of 96 atoms, at 0 K and without the entropy of mixing; the gap is HSE06's without spin–orbit coupling, self-consistent on one k-point, plus what a dense mesh adds in the end members, and with degenerate band edges averaged", "program": "The DFT code, and icet 4.0 for the arrangement", "known_error": "In our tests on 150 semiconductors to which it gave 1 to 4 eV, HSE06 missed the measured gap by 0.3 eV on average, and was up to about 1 eV too narrow in ionic ones; in 15 alloys, mostly of tetrahedral semiconductors, its bowing was 0.2 eV off on average."}, "notes": ["A point with no name holds a band edge of an end member, and in the alloy may lie on a valley's slope.", "The gap with spin–orbit coupling is HSE06's, less the 0.03 eV that the coupling takes from the end members' gaps in r²SCAN+rVV10, in proportion.", "The distances are means over each shared site's 3 nearest atoms.", "The formation energy is relative to grey Sn, diamond Ge and trigonal Se.", "Our list of phases has no other structure of this formula, so none was compared.", "Coordinates of k are in the reciprocal axes of the conventional cell."], "structure": {"cell": {"a": 11.478, "b": 4.087, "c": 4.579}, "sites": [[{"Ge": 0.104, "Sn": 0.896}, "4c", 0.1186, 0.25, 0.1172], ["Se", "4c", 0.3533, 0.25, 1.0126]], "relaxed_in": "r²SCAN+rVV10", "starting_structure": "one between the relaxed GeSe and SnSe, both begun in the structure of GeSe, which is a measured one from the Crystallography Open Database"}, "values": {"band_gap_eV": 1.08, "band_gap_with_spin_orbit_eV": 1.05, "gap_type": "indirect", "valence_top_at": "near k = (0, 0, 0.33)", "conduction_bottom_at": "near k = (0, 0.32, 0)", "least_direct_gap_eV": 1.38, "gaps_to_the_conduction_edge_at_other_points_eV": {"Γ": 1.27, "near k = (0, 0.43, 0.1)": 1.33, "near k = (0, 0.31, 0.23)": 1.36, "near k = (0, 0, 0.16)": 1.39}, "bowing_at_this_x_eV": 0.15, "end_members_gaps_in_this_structure_eV": {"GeSe": 1.36, "SnSe": 1.04}, "mixing_energy_meV_per_atom": 2.4, "interaction_parameter_eV_per_shared_site": 0.051, "formation_energy_eV_per_atom": -0.449, "density_g_per_cm3": 5.96, "volume_Å3_per_atom": 26.85, "volume_above_vegards_law_percent": 0.2, "mean_nearest_neighbour_distances_Å": {"Ge–Se": 2.58, "Sn–Se": 2.77}}, "ground_state": {"method": "r²SCAN+rVV10", "program": "dft", "energy_above_hull_meV_per_atom": 5}, "notes_on_the_results": {"notes": ["The bowing is of the gap from near k = (0, 0, 0.33) to near k = (0, 0.32, 0), which is 1.53 eV in GeSe and 1.04 in SnSe.", "The structure is the supercell's average, in GeSe's symmetry, and the atoms lie up to 0.19 Å from its sites. A learned potential took the relaxation's first steps, and DFT finished it.", "The GeSe on the hull lies 29 meV per atom below a measured form, which is in space group Pnma (COD 1528768)."]}, "run_times": {"this_property": ["r²SCAN+rVV10 single point, 4 runs (8 atoms): from 18 s (96 k-points) to 40 s (36 k-points, spin-polarised) on 4 vCPUs, summing to 1.7 min.", "r²SCAN+rVV10 relaxation, 2 runs (8 atoms): 1.9 min (80 k-points, 9 steps) and 2.0 min (50 k-points, 11 steps) on 4 vCPUs.", "r²SCAN+rVV10 relaxation, 3 runs: from 31 s (8 atoms, 210 k-points, 9 steps) to 42 min (96 atoms, 2×2×2 k-mesh, 7 steps) on 16 vCPUs (AMD EPYC), summing to 43 min.", "r²SCAN+rVV10 single point with band energies, 7 runs (8 atoms): from 8 s (60 k-points, bands at 11 k-points) to 46 s (60 k-points, bands at 84 k-points) on 4 vCPUs, summing to 2.0 min.", "r²SCAN+rVV10 single point with band energies, 2 runs: 4 s (8 atoms, 48 k-points, bands at 84 k-points) and 12 min (96 atoms, 1 k-point, bands at 8 k-points) on 16 vCPUs (AMD EPYC).", "The learned potential PET-MAD, first guess at the structure, which DFT may not use (8 atoms): 10 s on 4 vCPUs (Intel Xeon).", "The learned potential PET-MAD, relaxations of the shaken end members, with the choice of their supercell (96 atoms): 34 s on 4 vCPUs (Intel Xeon).", "HSE06 single point with band energies, 4 runs (8 atoms, bands at 7 k-points): from 1.8 min (72 k-points) to 3.6 min (108 k-points) on 16 vCPUs, summing to 11 min.", "icet and the learned potential PET-MAD, search for a special quasirandom structure, and its relaxation to start DFT from (96 atoms): 44 s on 4 vCPUs (Intel Xeon).", "r²SCAN+rVV10+SOC single point with band energies, 2 runs (8 atoms, 12 k-points, bands at 7 k-points): 60 to 72 s each on 4 vCPUs (Intel Xeon).", "HSE06 single point with unfolded bands (96 atoms, 1 k-point, bands at 6 k-points): 72 min on 32 vCPUs (AMD EPYC).", "Together these used 57 vCPU-hours.", "Its runs, timed or not, include those on its pure end members."]}}